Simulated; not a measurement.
{"formula": "Ca3Mn2WO9", "space_group": "P2_1/c", "property": "orbital make-up of the electronic states", "method": {"name": "r²SCAN+U (U = 1.7 eV on Mn and 3 eV on W), with Löwdin's projections of the states", "program": "our DFT code", "known_error": "In our tests on eleven compounds of Cr to Ni, VASP's U, which acts on other orbitals than our DFT code's, gave the d states 1 to 9 points more of the valence edge, in one made the lowest empty state another band's, and moved the d states' centre up by up to 0.4 eV and the anion's p down by up to 0.6 in the five where those were compared, while another choice of orbitals often changes a share by 10 to 60% of itself."}, "notes": ["Our DFT code projects the states on free atoms' orbitals, made orthogonal by Löwdin's method, and our own script averages over energy, so counts and shares are approximate.", "A shell's centre is the mean energy of the middle 80% of its filled states, over all its element's atoms, and its marks are the means around their 10% and 90% points. Its count includes its share of the bonds, so a formally empty shell has one too.", "What a shell has below the lowest energy that is counted, as in the 2s bands of N, O and F, is left out, so its count can be short.", "Energies are from the valence-band top, and states are counted down to −12 eV. A shell may have gaps between its marks, so its centre is a mean and needn't be a level. Weight in a distant band can pull a mark far out, and the centre too.", "The U lowers the filled states of the shell that it acts on and raises the empty ones, so these figures depend on its size.", "The shares of the highest filled and the lowest empty state are means over any states that are degenerate with them. Those within 0.3 eV can differ, since a flatter band nearby can outweigh that state.", "The rest of the states lies in shells that aren't named, such as most elements' outer s, or in no orbital, as between the atoms. Most metals' empty p shells aren't projected on, so their neighbours' counts and shares take in part of that weight.", "The empty d shell of Ca is projected on for the shares, and not for the counts.", "The d shell of Ca is wide enough to take in part of the neighbours' states, so its weight in the filled states can be too high.", "These states are calculated without spin–orbit coupling, which would split W 5d.", "The remaining notes are on the crystal's structure and ground state.", "In our tests on oxides, the gap in r²SCAN with a U missed measured ones by 0.5 eV on average, and was about as often too wide as too narrow.", "r²SCAN+U can choose the wrong magnetic order, or give one to a crystal that really has none."], "caution": "The crystal's structure or ground state is in some doubt; see the notes after the results.", "values": {"filled_shells": {"Mn 3d": {"electrons_per_atom": 4.9, "centre_eV": -4.03, "lower_mark_eV": -6.1, "upper_mark_eV": -1.2}, "W 5d": {"electrons_per_atom": 3.0, "centre_eV": -5.93, "lower_mark_eV": -6.9, "upper_mark_eV": -4.0}, "O 2p": {"electrons_per_atom": 5.1, "centre_eV": -3.71, "lower_mark_eV": -6.2, "upper_mark_eV": -1.9}}, "shares_within_0.3_eV_of_the_valence_band_top_percent": {"O 2p": 48, "Mn 3d": 45, "W 5d": 1, "Ca 3d": 1, "the rest": 5}, "shares_within_0.3_eV_of_the_conduction_band_bottom_percent": {"Mn 3d": 56, "O 2p": 33, "W 5d": 1, "Ca 3d": 1, "the rest": 9}, "shares_of_the_highest_filled_state_percent": {"O 2p": 49, "Mn 3d": 44, "Ca 3d": 1, "W 5d": 1, "the rest": 5}, "shares_of_the_lowest_empty_state_percent": {"Mn 3d": 58, "O 2p": 30, "W 5d": 1, "Ca 3d": 1, "the rest": 9}, "other_spins_edge_below_the_valence_band_top_eV": 1.65, "other_spins_edge_above_the_conduction_band_bottom_eV": 1.68, "top_and_bottom_have_opposite_spins": false}, "structure": {"cell": {"a": 7.777, "b": 5.503, "c": 17.785, "beta": 115.52}, "sites": [["Ca", "4e", 0.0777, 0.0371, 0.8354], ["Ca", "4e", 0.2345, 0.5545, 0.0029], ["Ca", "4e", 0.3893, 0.06, 0.1543], ["Mn", "2a", 0, 0, 0], ["Mn", "2b", 0.5, 0, 0], ["Mn", "4e", 0.1654, 0.5108, 0.1666], ["W", "4e", 0.3356, 0.0085, 0.3323], ["O", "4e", 0.1111, 0.1936, 0.5739], ["O", "4e", 0.1304, 0.0288, 0.3627], ["O", "4e", 0.1312, 0.6988, 0.5973], ["O", "4e", 0.1907, 0.2106, 0.2367], ["O", "4e", 0.2128, 0.7206, 0.2651], ["O", "4e", 0.2351, 0.5228, 0.4765], ["O", "4e", 0.4445, 0.2048, 0.8951], ["O", "4e", 0.4655, 0.0219, 0.7025], ["O", "4e", 0.4786, 0.6864, 0.9268]], "relaxed_in": "r²SCAN+U (U = 1.7 eV on Mn and 3 eV on W)", "starting_structure": "a calculated one from the Materials Project"}, "ground_state": {"method": "r²SCAN+U", "program": "our DFT code", "energy_above_hull_meV_per_atom": 21, "magnetic_order": "ferromagnetic", "kind_of_order_is_decided_in_this_method": false}, "notes_on_the_results": {"notes": ["The remaining notes are on the crystal's structure and ground state.", "The magnetic order is undecided, since the lowest states are too close to rank with confidence.", "The electrons with a U may settle in several states, and this is the lowest that a search found in this cell."]}, "run_times": {"this_property": ["Our DFT code, r²SCAN+U single point with density of states, 2 runs (60 atoms, 105 k-points, 280-point k-mesh for the density of states, spin-polarised): 15 to 18 min each on 16 vCPUs (Intel Xeon).", "Of these, the runs added for the analysis of the shells (methods run: r²SCAN+U) used 3.9 vCPU-hours.", "Of these, the runs added for the analysis of the band edges (methods run: r²SCAN+U) used 4.9 vCPU-hours.", "A calculation may also rest on runs that weren't added for it."]}}